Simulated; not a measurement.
{"formula": "Fe2NbAl", "space_group": "Fm-3m", "property": "relaxed structure and formation energy", "method": {"name": "r²SCAN", "program": "dft", "known_error": "On alloys and other crystals with few anions or none in our tests, it missed measured formation enthalpies by 0.05 eV per atom and volumes by 1.5% on average. Its competing phases and elements may have used one too. Put on one zero, their energies agreed within 0.13 meV per atom in nine of ten, but about one magnetic run in fifty ended in another state."}, "notes": ["A learned potential took the relaxation's first steps, and DFT finished it. No distortion of lower symmetry was looked for, except any that an order of spins or orbitals brings, so the crystal may be unstable against one.", "The hull is built from a list of measured and predicted phases of these elements, in the same method. Most of those were relaxed by a learned potential and then loosely by DFT, which in a few left the potential's cell as it was.", "In our tests the cohesive energies of 22 transition metals missed by 0.4 eV per atom on average, and a compound carries its elements' errors in proportion.", "Our list of phases has no other structure of this formula, so none was compared.", "The relaxed crystal is itself among the listed phases, one from the Materials Project.", "r²SCAN puts the magnetic metals Cr, Fe and Co too low in energy beside many of their compounds, so one that has been made can seem unstable, most of all where that element is among its competing phases. In our tests, the formation energies of CoSb, Co₂P, Zr₂Co, HfCo₂, FeGe, FeSi and Cr₃Si lay about 0.1 to 0.2 eV per atom above measured ones, but those of Pt's alloys with Cr or Fe (CrPt₃, FePt, FePt₃ and Fe₃Pt) lay about as far below.", "In an intermetallic compound, boride, carbide or silicide of a transition metal, the gap in r²SCAN can be too wide as well as too narrow."], "caution": "Some of these results are doubtful; see the notes after them.", "structure": {"cell": {"a": 5.875}, "sites": [["Fe", "8c", 0.25, 0.25, 0.25], ["Nb", "4a", 0, 0, 0], ["Al", "4b", 0.5, 0.5, 0.5]], "relaxed_in": "r²SCAN", "before_relaxation": {"source": "a calculated one from the Open Quantum Materials Database", "space_group": "Fm-3m", "cell": {"a": 5.909}, "sites": [["Fe", "8c", 0.25, 0.25, 0.25], ["Nb", "4a", 0, 0, 0], ["Al", "4b", 0.5, 0.5, 0.5]]}}, "values": {"formation_energy_eV_per_atom": -0.22, "energy_above_hull_meV_per_atom": 18, "cohesive_energy_eV_per_atom": 5.06, "band_gap_eV": 0.6, "gap_is_direct": true, "least_direct_gap_eV": 0.6, "density_g_per_cm3": 7.58, "volume_Å3_per_atom": 12.67, "magnetic_order": "none", "dimensions_of_bonding": 3, "is_polar": false, "nearest_neighbours_Å": {"Fe–Al": 2.54, "Fe–Nb": 2.54}, "neighbours": {"Fe": "4 Al at 2.54 Å, 4 Nb at 2.54 Å and 6 Fe at 2.94 Å", "Nb": "8 Fe at 2.54 Å and 6 Al at 2.94 Å", "Al": "8 Fe at 2.54 Å and 6 Nb at 2.94 Å"}, "lowest_mixture_of_other_formulas": [{"formula": "Nb2Fe3Al", "space_group": "P6_3/mmc", "share_of_atoms": 0.5, "formation_energy_eV_per_atom": -0.202, "structure_is_from": "Alexandria"}, {"formula": "Fe5Al", "space_group": "C2/m", "share_of_atoms": 0.25, "formation_energy_eV_per_atom": -0.138, "structure_is_by_analogy": true}, {"formula": "Nb2FeAl3", "space_group": "P6_3/mmc", "share_of_atoms": 0.25, "formation_energy_eV_per_atom": -0.408, "structure_is_from": "Alexandria"}], "energy_above_that_mixture_meV_per_atom": 18}, "notes_on_the_results": {"notes": ["With a gap as narrow as this crystal's, r²SCAN can put the wrong valley lowest, as it does in Ge.", "The formation energy is relative to ferromagnetic bcc Fe, bcc Nb and fcc Al.", "No moments survive from a start with parallel spins.", "The band gap is direct, at X."]}, "run_times": {"relaxation_and_ground_state": ["The learned potential PET-OMat, first guess at the structure, which DFT may not use (4 atoms): 9 s on 4 vCPUs (AMD EPYC).", "r²SCAN single point, 3 runs (4 atoms): from 5 s (1,024 k-points) to 6 s (6×6×6 k-mesh, spin-polarised) on 4 vCPUs (AMD EPYC), summing to 16 s.", "r²SCAN relaxation (4 atoms, 7×7×7 k-mesh, 5 steps): 6 s on 4 vCPUs (AMD EPYC).", "r²SCAN single point with band energies, 2 runs (4 atoms, 432 k-points): 4 s (bands at 11 k-points) and 7 s (bands at 97 k-points) on 4 vCPUs (AMD EPYC).", "Together these used 2.8 vCPU-minutes."]}}